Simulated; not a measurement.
{"formula": "MgTi2O2(PO4)2", "space_group": "P2_1/c", "property": "electric field gradients and quadrupole couplings", "method": {"name": "r²SCAN", "program": "dft", "known_error": "In our tests on 74 crystals, 83 quadrupole couplings of various elements lay typically 10% from the measured ones, and within 25% four times in five, though small ones can be far off."}, "notes": ["The gradients are for atoms at rest. Vzz is the tensor's principal value of largest size. A coupling is the size of eQVzz/h, for the isotope's tabulated quadrupole moment Q (Stone, IAEA, INDC(NDS)-0833, 2021). A site's number counts its element's sites in the structure's order.", "The remaining notes are on the crystal's structure and ground state.", "In a wide-gap oxide of Ti, V, Nb, Ta, Mo or W, the gap in r²SCAN is typically 0 to 15% below the measured edge of absorption, by our tests."], "caution": "Some of these results are doubtful; see the notes after them.", "values": {"sites": {"Mg": {"Vzz_1e21_V_per_m2": -0.92, "asymmetry": 0.28, "isotope": "25Mg", "quadrupole_coupling_size_MHz": 4.43, "highest_NQR_line_MHz": 1.31}, "Ti": {"Vzz_1e21_V_per_m2": -5.16, "asymmetry": 0.52, "Vzz_axis": "towards a neighbouring O", "isotope": "49Ti", "quadrupole_coupling_size_MHz": 30.8, "highest_NQR_line_MHz": 6.42}, "P": {"Vzz_1e21_V_per_m2": 0.58, "asymmetry": 0.74}, "O1": {"Vzz_1e21_V_per_m2": 9.64, "asymmetry": 0.44, "isotope": "17O", "quadrupole_coupling_size_MHz": 5.97, "highest_NQR_line_MHz": 1.73}, "O2": {"Vzz_1e21_V_per_m2": 9.51, "asymmetry": 0.38, "isotope": "17O", "quadrupole_coupling_size_MHz": 5.89, "highest_NQR_line_MHz": 1.72}, "O3": {"Vzz_1e21_V_per_m2": 1.25, "asymmetry": 0.99, "isotope": "17O", "quadrupole_coupling_size_MHz": 0.773, "highest_NQR_line_MHz": 0.205}, "O4": {"Vzz_1e21_V_per_m2": 9.31, "asymmetry": 0.07, "isotope": "17O", "quadrupole_coupling_size_MHz": 5.76, "highest_NQR_line_MHz": 1.73}, "O5": {"Vzz_1e21_V_per_m2": 9.68, "asymmetry": 0.17, "isotope": "17O", "quadrupole_coupling_size_MHz": 5.99, "highest_NQR_line_MHz": 1.79}}}, "structure": {"cell": {"a": 7.359, "b": 7.405, "c": 7.321, "beta": 119.47}, "sites": [["Mg", "2a", 0, 0, 0], ["Ti", "4e", 0.2664, 0.2225, 0.7929], ["P", "4e", 0.2443, 0.6216, 0.9948], ["O", "4e", 0.0593, 0.748, 0.4134], ["O", "4e", 0.2139, 0.0034, 0.3137], ["O", "4e", 0.2313, 0.1608, 1.0016], ["O", "4e", 0.259, 0.5083, 0.1768], ["O", "4e", 0.4431, 0.7335, 0.0719]], "relaxed_in": "r²SCAN", "starting_structure": "a calculated one from the Materials Project"}, "ground_state": {"method": "r²SCAN", "program": "dft", "energy_above_hull_meV_per_atom": 0, "magnetic_order": "none"}, "notes_on_the_results": {"notes": ["Where the asymmetry is near 1, Vzz's sign and axis say little."]}, "run_times": {"this_property": ["r²SCAN single point with electric field gradients (30 atoms, 5×5×5 k-mesh): 17 s on 16 vCPUs (Intel Xeon)."]}}